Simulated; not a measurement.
{"formula": "Ba2Mg2B2TeO10", "space_group": "Cmce", "property": "band gap", "method": {"name": "HSE06, without phonons or spin–orbit coupling, but for the values that name the coupling", "program": "dft"}, "notes": ["The change that spin–orbit coupling makes to the gap is from HSE06 made self-consistent with it.", "Coordinates of k are in the reciprocal axes of the conventional cell."], "structure": {"cell": {"a": 6.184, "b": 10.406, "c": 12.959}, "sites": [["Ba", "8f", 0, 0.1628, 0.435], ["Mg", "8e", 0.25, 0.4138, 0.25], ["B", "8f", 0, 0.1611, 0.1976], ["Te", "4a", 0, 0, 0], ["O", "8f", 0, 0.0495, 0.2525], ["O", "8f", 0, 0.1582, 0.0891], ["O", "8f", 0, 0.2209, 0.7427], ["O", "16g", 0.2203, 0.079, 0.9185]], "relaxed_in": "r²SCAN", "starting_structure": "a calculated one from the Open Quantum Materials Database"}, "values": {"band_gap_eV": 5.13, "gap_type": "indirect", "valence_top_at": "zone-boundary point k = (0, 1, 0)", "conduction_bottom_at": "Γ", "least_direct_gap_eV": 5.21, "least_direct_gap_at": "Γ", "band_gap_with_spin_orbit_eV": 5.14, "least_direct_gap_with_spin_orbit_eV": 5.21}, "ground_state": {"method": "r²SCAN", "program": "dft", "energy_above_hull_meV_per_atom": 0, "band_gap_eV": 4.0, "band_gap_with_spin_orbit_eV": 4.01, "magnetic_order": "none"}, "notes_on_the_results": {"on_the_method": {"known_error": "In our tests on crystals other than halides to which it gave 4 to 6 eV, HSE06 missed 14 measured band gaps by 0.4 eV on average, nearly always too narrow, and 28 edges of absorption by as much, either way."}}, "run_times": {"this_property": ["HSE06 single point with band energies (34 atoms, 18 k-points, bands at 4 k-points): 50 s on 16 vCPUs (AMD EPYC).", "HSE06 single point (34 atoms, 12 k-points): 22 s on 16 vCPUs (AMD EPYC).", "HSE06+SOC single point (34 atoms, 12 k-points): 2.6 min on 16 vCPUs (AMD EPYC).", "Together these used 60 vCPU-minutes."]}}